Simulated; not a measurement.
{"formula": "Ba2AlTe4", "space_group": "P2_1/m", "property": "Seebeck coefficient against doping and temperature", "of": {"carriers": "electrons"}, "method": {"name": "Boltzmann equation at a constant relaxation time, on r²SCAN's bands with spin–orbit coupling and without rVV10", "program": "The DFT code and BoltzTraP2 26.3.1", "known_error": "In our tests on six undoped semimetals at 300 K, it had the wrong sign in four, and missed the measured coefficients by 9 to 177 μV/K. In later tests with the DFT code on ScAs and WSi₂, whose bands overlap by over 1 eV, it had the right signs, and missed their small coefficients by up to 7 μV/K. Our only test on a doped crystal whose bands overlap by over 0.1 eV in r²SCAN was Cu₃SbSe₄, which is really a semiconductor, and there it missed measured coefficients by up to 340 μV/K. Our checks add no k-points between the lines that a note describes, so a value can occasionally be off by several times what they show, above all where many bands cross near an edge, as in a supercell."}, "notes": ["Each mass is that of one parabolic band with as many electrons and the same conductivity or Seebeck coefficient. Those are of the electrons alone, and count the undoped crystal's own among them. The Seebeck mass is null where no such band was found.", "While one sign of carrier conducts, the coefficient depends on how the relaxation time changes with energy, and not on its length. The second set of values has scattering in proportion to the density of states, which in doped crystals missed measurements by more, nearly always falling short, and sometimes had the wrong sign. Among undoped semimetals it had the measured sign in CoSi, NbP, NbAs, TaAs and ScAs, but on r²SCAN's bands not in Fe₂VAl.", "The highest power factor is sought among the dopings of 10¹⁷ to 10²¹ per cm³ that give the coefficient the carriers' own sign, and leave the Fermi level within 0.5 eV of the overlap.", "Doping only moves the Fermi level in the static crystal's bands, which is crude at 10²¹ per cm³. Phonon drag and polarons are left out, and whether the crystal can be so doped or so heated isn't calculated."], "caution": "Some of these results are doubtful; see the notes after them.", "values": {"net_doping_per_cm3": [1e+18, 1e+19, 1e+20, 1e+21], "seebeck_coefficient_microvolt_per_K": {"300 K": [null, null, null, 2], "600 K": [0, 0, 0, 4], "900 K": [0, 0, 0, 6]}, "seebeck_coefficient_with_scattering_by_density_of_states_microvolt_per_K": {"300 K": [0, 0, 0, 4], "600 K": [0, 0, 0, 7], "900 K": [-1, -1, 0, 11]}, "seebeck_coefficient_by_axis_microvolt_per_K": {"best conducting": {"300 K": [null, null, null, 2], "600 K": [0, 0, 0, 4], "900 K": [0, 0, 0, 6]}, "second": {"300 K": [null, null, null, null], "600 K": [6, 6, 4, -6], "900 K": [17, 16, 11, -9]}, "third": {"300 K": [null, null, null, null], "600 K": [16, 16, 14, 3], "900 K": [45, 44, 35, 4]}}, "conductivity_over_relaxation_time_1e18_per_ohm_m_s": {"300 K": [180, 180, 180, 170], "600 K": [180, 180, 180, 170], "900 K": [180, 180, 180, 170]}, "conductivity_over_relaxation_time_by_axis_1e18_per_ohm_m_s": {"best conducting": {"300 K": [540, 540, 540, 510], "600 K": [540, 540, 540, 510], "900 K": [530, 530, 530, 500]}, "second": {"300 K": [0.19, null, 0.19, null], "600 K": [0.2, 0.2, 0.19, 0.2], "900 K": [0.2, 0.2, 0.2, 0.2]}, "third": {"300 K": [0.17, 0.17, 0.16, null], "600 K": [0.17, 0.17, 0.16, 0.13], "900 K": [0.18, 0.18, 0.17, 0.13]}}, "undoped_seebeck_coefficient_microvolt_per_K": {"300 K": null, "600 K": 0, "900 K": 0}, "undoped_seebeck_coefficient_with_scattering_by_density_of_states_microvolt_per_K": {"300 K": 0, "600 K": 0, "900 K": -1}, "undoped_seebeck_coefficient_by_axis_microvolt_per_K": {"best conducting": {"300 K": null, "600 K": 0, "900 K": 0}, "second": {"300 K": null, "600 K": 6, "900 K": 17}, "third": {"300 K": null, "600 K": 16, "900 K": 45}}, "undoped_conductivity_over_relaxation_time_1e18_per_ohm_m_s": {"300 K": 180, "600 K": 180, "900 K": 180}, "undoped_conductivity_over_relaxation_time_by_axis_1e18_per_ohm_m_s": {"best conducting": {"300 K": 540, "600 K": 540, "900 K": 530}, "second": {"300 K": 0.19, "600 K": 0.2, "900 K": 0.2}, "third": {"300 K": 0.17, "600 K": 0.17, "900 K": 0.18}}, "undoped_carriers_of_each_sign_per_cm3": {"300 K": 1.9e+21, "600 K": 1.9e+21, "900 K": 1.9e+21}, "fermi_level_above_the_conduction_band_bottom_eV": {"300 K": [1.06, 1.07, 1.11, 1.56], "600 K": [1.06, 1.07, 1.11, 1.56], "900 K": [1.06, 1.07, 1.11, 1.56]}, "conductivity_mass_in_electron_masses": {"300 K": [0.6, 0.61, 0.62, 0.79], "600 K": [0.61, 0.61, 0.62, 0.79], "900 K": [0.61, 0.61, 0.62, 0.8]}, "seebeck_mass_in_electron_masses": {"300 K": [null, null, null, null], "600 K": [null, null, null, null], "900 K": [null, null, null, null]}, "highest_power_factor_over_relaxation_time_1e10_W_per_m_K2_s": {"300 K": null, "600 K": null, "900 K": null}, "doping_at_that_power_factor_per_cm3": {"300 K": null, "600 K": null, "900 K": null}, "seebeck_coefficient_at_that_power_factor_microvolt_per_K": {"300 K": null, "600 K": null, "900 K": null}, "overlap_of_these_bands_eV": 2.42}, "structure": {"cell": {"a": 8.034, "b": 6.759, "c": 9.853, "beta": 107.74}, "sites": [["Ba", "2e", 0.219, 0.25, 0.4274], ["Ba", "2e", 0.2627, 0.25, 0.9439], ["Al", "2e", 0.7522, 0.25, 0.8092], ["Te", "2e", 0.8994, 0.25, 0.0804], ["Te", "2e", 0.9233, 0.25, 0.6253], ["Te", "4f", 0.4914, 0.5085, 0.7346]], "relaxed_in": "r²SCAN+rVV10", "starting_structure": "a calculated one from the Alexandria database"}, "ground_state": {"method": "r²SCAN+rVV10", "program": "dft", "energy_above_hull_meV_per_atom": 17, "magnetic_order": "none"}, "notes_on_the_results": {"notes": ["The undoped crystal's own electrons and holes change the coefficient by 10 μV/K or more up to 10²¹ per cm³ at 300 K, up to 10²¹ at 600 K and up to 10²¹ at 900 K, and the second set's often at heavier doping and lower temperature too. Those values, of which some even have their sign reversed, hang on the overlap, and on giving electrons and holes the same relaxation time. r²SCAN can close a real gap. HSE06 gives these bands no gap.", "The bands have an overlap of 2.42 eV, against an overlap of 2.46 eV without spin–orbit coupling. A narrow gap or an overlap can change much with the method, and these results with it.", "Within 0.3 eV of their bottom, the conduction bands have minima at the zone-boundary point k = (0.5, 0.5, −0.5) (one valley). Here k is in the reciprocal axes of the conventional cell. Valleys with a barrier of under 15 meV between them count as one. Where two bands cross, the interpolation can make the crossing look like a valley.", "The sums count the calculated bands' states within 1.2 eV of the band edges, with BoltzTraP2's limit on the Fermi function's argument (fd._FD_XMAX) set to 60. For the second set, our script finds the mean squared velocity at each energy in bins of 0.005 meV, on up to eight randomly shifted k-meshes.", "BoltzTraP2 interpolated the bands from 2,302 k-points that symmetry leaves distinct, and misses further points in and around the overlap by about 1 meV. The crystal's lattice planes lie up to 9.4 Å apart, so each k-point near a band edge was put on a line of 16 across the zone, at right angles to those planes. As a check, the sums were repeated with lines of half as many, and with a Fourier series that is smoother from one line to the next, and on a coarser mesh of the interpolated bands, each time with other random shifts. That changes the given tables of Seebeck coefficients and conductivities by 5% or less, with a coefficient's size taken as at least 86 μV/K and at most 500. Any that it changes by over 5%, or doesn't give, is null, as is an axis's coefficient wherever its conductivity is. So is any mass or power factor that rests on one, or itself changes by over 10%, or whose best doping isn't settled.", "If the real crystal has a gap, even HSE06 may leave it too narrow or closed, since the structure was relaxed without one, which can move the bonds that set it.", "The undoped values hang on the overlap, and the coefficient above all on the assumption that electrons and holes have the same relaxation time.", "The values without an axis are for grains of all orientations side by side. In so low a symmetry the axes are the conductivity's principal ones, which are found anew at each doping and temperature. It can conduct under 5% as well along the second and along the third as it does at best, so the coefficient there is of little use, and a few carriers of the other sign can set it."]}, "run_times": {"this_property": ["r²SCAN single point (14 atoms, 24 k-points): 13 s on 4 vCPUs (AMD EPYC).", "r²SCAN single point (14 atoms, 180 k-points): 20 s on 16 vCPUs (AMD EPYC).", "r²SCAN single point with band energies (14 atoms, 100 k-points, bands at 162 k-points): 25 s on 16 vCPUs (AMD EPYC).", "r²SCAN+SOC single point with band energies, 6 runs (14 atoms, 96 k-points): from 94 s (bands at 28 k-points) to 6.4 min (bands at 198 k-points) on 16 vCPUs, summing to 18 min.", "r²SCAN+SOC single point with band energies, 8 runs (14 atoms, 96 k-points): from 2.6 min (bands at 200 k-points) to 5.6 min (bands at 199 k-points) on 16 vCPUs (Intel Xeon), summing to 28 min.", "BoltzTraP2, band interpolation and Boltzmann transport, 4 runs (14 atoms, 18 bands): from 50 s to 2.0 min (both of those: 2,302 irreducible k-points) on 4 vCPUs (AMD EPYC), summing to 5.3 min.", "BoltzTraP2, band interpolation and search for valleys (14 atoms, 18 bands, 710 irreducible k-points): 11 s on 4 vCPUs (AMD EPYC).", "Together these used 13 vCPU-hours."]}}